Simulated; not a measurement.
{"material": "amorphous Si₀.₆Ga₀.₄O₁.₈ on 4H-SiC", "family": "amorphous insulators on GaN and silicon carbide", "design": {"channel": "4H-SiC", "host": "Si", "guest": "Ga", "share": 0.4, "nitrogen": 0}, "what": "one periodic stack of amorphous Si₀.₆Ga₀.₄O₁.₈ and 4H-SiC(0001), with two interfaces", "formula": "Ga16C120H24O84Si144", "method": "Quenched from the melt with the learned potential PET-MAD, and partly relaxed in r²SCAN with the channel's inner planes held. The barriers use this stack's line-up, HSE06 edges for the channel, and dielectric-dependent PBE0 edges for the vibrating glass. The channel is two mirrored halves, whose backs are capped with hydrogen and face each other across a gap.", "check_against_measurements": {"summary": "Barriers for holes were compared with 18 photoemission values from three groups, mostly of simple oxides on GaN. A change of insulator within one group's values was 0.63 eV off, against 1.03 eV for predicting no change, but among the metal oxides alone it was hardly better than predicting no change. Barriers for electrons failed the same check (1.6 eV off, no better than no change), and oxynitrides, the interface's own dipole and the other properties are unchecked.", "properties": {"barrier for holes": {"bar": "missed, with an error in a change of 0.63 eV, where 0.5 was allowed and predicting no change gives 1.03", "least_change_taken_as_resolved": "0.65 eV"}}, "failed": {"barrier for electrons": "an error in a change of 1.63 eV, against a bar of 0.50 and 1.60 for predicting no change"}}, "known_limit": "Against 12 measured cases on GaN and SiC, ten of this method's conduction edges were within about 0.8 eV, as often high as low. MgO's was about 3 eV too low, and that of an oxide of Al and Ti 1.5 eV too high. So a change in the barrier for electrons between insulators was no better than predicting none.", "caveats": ["By our own rule, a cell is partly crystallised if its cations' strongest Bragg peak is over half a perfect crystal's. Glassy ones have 0.15 to 0.4 of it, and some lie between.", "The hybrid's gaps of these glasses can miss those of real films by about 2 eV either way. Silica's is 9.9 eV against a measured 8.9 (Afanas'ev and Stesmans, 2000), and MgO's barriers on GaN are 2.3 eV for holes and 0.1 for electrons, against a measured 1.2 and 2.8 (Supardan and colleagues, 2019)."], "against_photoemission": "This very pair wasn't compared. In the check's SiO₂ on 4H-SiC, the insulator's conduction edge over the channel's valence edge is 0.13 eV above one group's measured value, and the barrier for holes is 0.88 eV above one group's measured value. This design may miss by another amount.", "quench_ps": 13.8, "partly_crystallised": false, "strongest_bragg_peak_of_the_cations": 0.236, "barriers_ev": {"electrons": 1.024, "holes": 3.153}, "r2scan_gap_at_one_k_point_ev": 2.498, "largest_force_left_ev_angstrom": 0.038, "structure_from_learned_potential": {"lattice_angstrom": [[9.228, 5.328, 0.0], [-9.228, 5.328, 0.0], [0.0, 0.0, 47.105]], "sites_fractional": [["Si", 0.0012, 0.5029, 0.5828], ["Si", 0.171, 0.8375, 0.5822], ["Si", 0.9934, 0.9971, 0.5832], ["Si", 0.1663, 0.3336, 0.5821], ["Si", 0.3352, 0.6685, 0.5818], ["Si", 0.3308, 0.1664, 0.5806], ["Si", 0.5002, 0.5049, 0.5811], ["Si", 0.6661, 0.8341, 0.581], ["Si", 0.4995, 0.0038, 0.5808], ["Si", 0.6654, 0.3339, 0.5814], ["Si", 0.8318, 0.6632, 0.5833], ["Si", 0.8322, 0.1681, 0.5798], ["C", 0.1688, 0.6694, 0.5693], ["C", 0.3339, 0.0019, 0.567], ["C", 0.1626, 0.1646, 0.569], ["C", 0.332, 0.5008, 0.5681], ["C", 0.5003, 0.8364, 0.5684], ["C", 0.4991, 0.3359, 0.5691], ["C", 0.6687, 0.669, 0.5681], ["C", 0.8312, 0.0003, 0.5681], ["C", 0.6658, 0.1686, 0.5679], ["C", 0.8326, 0.4992, 0.5686], ["C", 0.9998, 0.8325, 0.5702], ["C", 0.0003, 0.335, 0.5687], ["Si", 0.1671, 0.6672, 0.5287], ["Si", 0.3331, 0.9999, 0.5278], ["Si", 0.1655, 0.1659, 0.5286], ["Si", 0.3328, 0.5, 0.5282], ["Si", 0.4998, 0.8338, 0.5282], ["Si", 0.5, 0.3341, 0.5284], ["Si", 0.6674, 0.6671, 0.5283], ["Si", 0.833, 0.9996, 0.5281], ["Si", 0.6664, 0.1671, 0.5279], ["Si", 0.8332, 0.5, 0.5286], ["Si", 0.9999, 0.8331, 0.5292], ["Si", 0.0003, 0.334, 0.5284], ["C", 0.1667, 0.5, 0.5151], ["C", 0.3333, 0.8333, 0.5151], ["C", 0.1667, 1.0, 0.5151], ["C", 0.3333, 0.3333, 0.5151], ["C", 0.5, 0.6667, 0.5151], ["C", 0.5, 0.1667, 0.5151], ["C", 0.6667, 0.5, 0.5151], ["C", 0.8333, 0.8333, 0.5151], ["C", 0.6667, 1.0, 0.5151], ["C", 0.8333, 0.3333, 0.5151], ["C", 0.0, 0.6667, 0.5151], ["C", 0.0, 0.1667, 0.5151], ["Si", 0.1667, 0.5, 0.4749], ["Si", 0.3333, 0.8333, 0.4749], ["Si", 0.1667, 1.0, 0.4749], ["Si", 0.3333, 0.3333, 0.4749], ["Si", 0.5, 0.6667, 0.4749], ["Si", 0.5, 0.1667, 0.4749], ["Si", 0.6667, 0.5, 0.4749], ["Si", 0.8333, 0.8333, 0.4749], ["Si", 0.6667, 1.0, 0.4749], ["Si", 0.8333, 0.3333, 0.4749], ["Si", 0.0, 0.6667, 0.4749], ["Si", 0.0, 0.1667, 0.4749], ["C", 0.1667, 0.6667, 0.4615], ["C", 0.3333, 0.0, 0.4615], ["C", 0.1667, 0.1667, 0.4615], ["C", 0.3333, 0.5, 0.4615], ["C", 0.5, 0.8333, 0.4615], ["C", 0.5, 0.3333, 0.4615], ["C", 0.6667, 0.6667, 0.4615], ["C", 0.8333, 0.0, 0.4615], ["C", 0.6667, 0.1667, 0.4615], ["C", 0.8333, 0.5, 0.4615], ["C", 0.0, 0.8333, 0.4615], ["C", 0.0, 0.3333, 0.4615], ["Si", 0.1667, 0.6667, 0.4214], ["Si", 0.3333, 0.0, 0.4214], ["Si", 0.1667, 0.1667, 0.4214], ["Si", 0.3333, 0.5, 0.4214], ["Si", 0.5, 0.8333, 0.4214], ["Si", 0.5, 0.3333, 0.4214], ["Si", 0.6667, 0.6667, 0.4214], ["Si", 0.8333, 0.0, 0.4214], ["Si", 0.6667, 0.1667, 0.4214], ["Si", 0.8333, 0.5, 0.4214], ["Si", 0.0, 0.8333, 0.4214], ["Si", 0.0, 0.3333, 0.4214], ["C", 1.0, 0.5, 0.4082], ["C", 0.1667, 0.8333, 0.4082], ["C", 0.0, 0.0, 0.4082], ["C", 0.1667, 0.3333, 0.4082], ["C", 0.3333, 0.6667, 0.4082], ["C", 0.3333, 0.1667, 0.4082], ["C", 0.5, 0.5, 0.4082], ["C", 0.6667, 0.8333, 0.4082], ["C", 0.5, 1.0, 0.4082], ["C", 0.6667, 0.3333, 0.4082], ["C", 0.8333, 0.6667, 0.4082], ["C", 0.8333, 0.1667, 0.4082], ["Si", 1.0, 0.5, 0.368], ["Si", 0.1667, 0.8333, 0.368], ["Si", 0.0, 0.0, 0.368], ["Si", 0.1667, 0.3333, 0.368], ["Si", 0.3333, 0.6667, 0.368], ["Si", 0.3333, 0.1667, 0.368], ["Si", 0.5, 0.5, 0.368], ["Si", 0.6667, 0.8333, 0.368], ["Si", 0.5, 1.0, 0.368], ["Si", 0.6667, 0.3333, 0.368], ["Si", 0.8333, 0.6667, 0.368], ["Si", 0.8333, 0.1667, 0.368], ["C", 0.1667, 0.6667, 0.3546], ["C", 0.3333, 0.0, 0.3546], ["C", 0.1667, 0.1667, 0.3546], ["C", 0.3333, 0.5, 0.3546], ["C", 0.5, 0.8333, 0.3546], ["C", 0.5, 0.3333, 0.3546], ["C", 0.6667, 0.6667, 0.3546], ["C", 0.8333, 0.0, 0.3546], ["C", 0.6667, 0.1667, 0.3546], ["C", 0.8333, 0.5, 0.3546], ["C", 0.0, 0.8333, 0.3546], ["C", 0.0, 0.3333, 0.3546], ["H", 0.1667, 0.6667, 0.3319], ["H", 0.3333, 0.0, 0.3319], ["H", 0.1667, 0.1667, 0.3319], ["H", 0.3333, 0.5, 0.3319], ["H", 0.5, 0.8333, 0.3319], ["H", 0.5, 0.3333, 0.3319], ["H", 0.6667, 0.6667, 0.3319], ["H", 0.8333, 0.0, 0.3319], ["H", 0.6667, 0.1667, 0.3319], ["H", 0.8333, 0.5, 0.3319], ["H", 0.0, 0.8333, 0.3319], ["H", 0.0, 0.3333, 0.3319], ["Si", 0.0094, 0.5095, 0.999], ["Si", 0.1705, 0.8374, 0.0018], ["Si", 0.0066, 0.0045, 0.9986], ["Si", 0.163, 0.3359, 0.0017], ["Si", 0.3363, 0.6736, 0.0028], ["Si", 0.3324, 0.1729, 0.9996], ["Si", 0.5005, 0.5042, 0.9989], ["Si", 0.6683, 0.8359, 0.9989], ["Si", 0.503, 0.0058, 0.0006], ["Si", 0.6676, 0.3348, 0.0007], ["Si", 0.8364, 0.6679, 0.9942], ["Si", 0.8322, 0.1702, 0.0011], ["C", 0.1697, 0.671, 0.0151], ["C", 0.3358, 0.0064, 0.0132], ["C", 0.1669, 0.1702, 0.014], ["C", 0.3338, 0.5036, 0.0135], ["C", 0.5036, 0.8388, 0.0139], ["C", 0.5009, 0.3377, 0.0126], ["C", 0.6716, 0.6691, 0.0115], ["C", 0.8372, 0.003, 0.0119], ["C", 0.6669, 0.1694, 0.0152], ["C", 0.8378, 0.5052, 0.0107], ["C", 0.9992, 0.8335, 0.0115], ["C", 0.9983, 0.3388, 0.0138], ["Si", 0.1668, 0.6669, 0.0544], ["Si", 0.334, 0.0015, 0.0535], ["Si", 0.1664, 0.1668, 0.0536], ["Si", 0.3337, 0.5006, 0.0536], ["Si", 0.501, 0.8345, 0.0537], ["Si", 0.4999, 0.3341, 0.0531], ["Si", 0.6687, 0.667, 0.0523], ["Si", 0.8342, 0.0001, 0.0528], ["Si", 0.6665, 0.167, 0.0542], ["Si", 0.8344, 0.5018, 0.0524], ["Si", 0.9983, 0.8325, 0.0526], ["Si", 0.9992, 0.3346, 0.0537], ["C", 0.1667, 0.5, 0.0667], ["C", 0.3333, 0.8333, 0.0667], ["C", 0.1667, 1.0, 0.0667], ["C", 0.3333, 0.3333, 0.0667], ["C", 0.5, 0.6667, 0.0667], ["C", 0.5, 0.1667, 0.0667], ["C", 0.6667, 0.5, 0.0667], ["C", 0.8333, 0.8333, 0.0667], ["C", 0.6667, 1.0, 0.0667], ["C", 0.8333, 0.3333, 0.0667], ["C", 0.0, 0.6667, 0.0667], ["C", 0.0, 0.1667, 0.0667], ["Si", 0.1667, 0.5, 0.1069], ["Si", 0.3333, 0.8333, 0.1069], ["Si", 0.1667, 1.0, 0.1069], ["Si", 0.3333, 0.3333, 0.1069], ["Si", 0.5, 0.6667, 0.1069], ["Si", 0.5, 0.1667, 0.1069], ["Si", 0.6667, 0.5, 0.1069], ["Si", 0.8333, 0.8333, 0.1069], ["Si", 0.6667, 1.0, 0.1069], ["Si", 0.8333, 0.3333, 0.1069], ["Si", 0.0, 0.6667, 0.1069], ["Si", 0.0, 0.1667, 0.1069], ["C", 0.1667, 0.6667, 0.1203], ["C", 0.3333, 0.0, 0.1203], ["C", 0.1667, 0.1667, 0.1203], ["C", 0.3333, 0.5, 0.1203], ["C", 0.5, 0.8333, 0.1203], ["C", 0.5, 0.3333, 0.1203], ["C", 0.6667, 0.6667, 0.1203], ["C", 0.8333, 0.0, 0.1203], ["C", 0.6667, 0.1667, 0.1203], ["C", 0.8333, 0.5, 0.1203], ["C", 0.0, 0.8333, 0.1203], ["C", 0.0, 0.3333, 0.1203], ["Si", 0.1667, 0.6667, 0.1604], ["Si", 0.3333, 0.0, 0.1604], ["Si", 0.1667, 0.1667, 0.1604], ["Si", 0.3333, 0.5, 0.1604], ["Si", 0.5, 0.8333, 0.1604], ["Si", 0.5, 0.3333, 0.1604], ["Si", 0.6667, 0.6667, 0.1604], ["Si", 0.8333, 0.0, 0.1604], ["Si", 0.6667, 0.1667, 0.1604], ["Si", 0.8333, 0.5, 0.1604], ["Si", 0.0, 0.8333, 0.1604], ["Si", 0.0, 0.3333, 0.1604], ["C", 1.0, 0.5, 0.1736], ["C", 0.1667, 0.8333, 0.1736], ["C", 0.0, 0.0, 0.1736], ["C", 0.1667, 0.3333, 0.1736], ["C", 0.3333, 0.6667, 0.1736], ["C", 0.3333, 0.1667, 0.1736], ["C", 0.5, 0.5, 0.1736], ["C", 0.6667, 0.8333, 0.1736], ["C", 0.5, 1.0, 0.1736], ["C", 0.6667, 0.3333, 0.1736], ["C", 0.8333, 0.6667, 0.1736], ["C", 0.8333, 0.1667, 0.1736], ["Si", 1.0, 0.5, 0.2138], ["Si", 0.1667, 0.8333, 0.2138], ["Si", 0.0, 0.0, 0.2138], ["Si", 0.1667, 0.3333, 0.2138], ["Si", 0.3333, 0.6667, 0.2138], ["Si", 0.3333, 0.1667, 0.2138], ["Si", 0.5, 0.5, 0.2138], ["Si", 0.6667, 0.8333, 0.2138], ["Si", 0.5, 1.0, 0.2138], ["Si", 0.6667, 0.3333, 0.2138], ["Si", 0.8333, 0.6667, 0.2138], ["Si", 0.8333, 0.1667, 0.2138], ["C", 0.1667, 0.6667, 0.2272], ["C", 0.3333, 0.0, 0.2272], ["C", 0.1667, 0.1667, 0.2272], ["C", 0.3333, 0.5, 0.2272], ["C", 0.5, 0.8333, 0.2272], ["C", 0.5, 0.3333, 0.2272], ["C", 0.6667, 0.6667, 0.2272], ["C", 0.8333, 0.0, 0.2272], ["C", 0.6667, 0.1667, 0.2272], ["C", 0.8333, 0.5, 0.2272], ["C", 0.0, 0.8333, 0.2272], ["C", 0.0, 0.3333, 0.2272], ["H", 0.1667, 0.6667, 0.2499], ["H", 0.3333, 0.0, 0.2499], ["H", 0.1667, 0.1667, 0.2499], ["H", 0.3333, 0.5, 0.2499], ["H", 0.5, 0.8333, 0.2499], ["H", 0.5, 0.3333, 0.2499], ["H", 0.6667, 0.6667, 0.2499], ["H", 0.8333, 0.0, 0.2499], ["H", 0.6667, 0.1667, 0.2499], ["H", 0.8333, 0.5, 0.2499], ["H", 0.0, 0.8333, 0.2499], ["H", 0.0, 0.3333, 0.2499], ["O", 0.0891, 0.9653, 0.8241], ["O", 0.0047, 0.5115, 0.6164], ["Si", 0.3601, 0.508, 0.7874], ["O", 0.5997, 0.3388, 0.7827], ["O", 0.7206, 0.0641, 0.6643], ["Si", 0.6944, 0.7178, 0.7812], ["Si", 0.9959, 0.1743, 0.7207], ["O", 0.0521, 0.5461, 0.9643], ["O", 0.9547, 0.7764, 0.7257], ["O", 0.0889, 0.2014, 0.8094], ["Si", 0.1763, 0.0981, 0.9433], ["O", 0.4482, 0.485, 0.7063], ["O", 0.8234, 0.4183, 0.8179], ["O", 0.2279, 0.753, 0.9196], ["Si", 0.3211, 0.3213, 0.6974], ["Si", 0.1253, 0.3392, 0.9344], ["Ga", 0.3652, 0.0615, 0.8477], ["Ga", 0.7512, 0.499, 0.6425], ["O", 0.8091, 0.1702, 0.9668], ["O", 0.331, 0.1497, 0.6151], ["O", 0.3627, 0.6739, 0.6165], ["O", 0.1832, 0.8259, 0.9676], ["O", 0.4596, 0.8389, 0.8203], ["O", 0.8446, 0.2805, 0.8757], ["O", 0.4734, 0.0836, 0.748], ["O", 0.8383, 0.4863, 0.9137], ["Ga", 0.4232, 0.6902, 0.8427], ["O", 0.7097, 0.738, 0.7005], ["Si", 0.8525, 0.6453, 0.9224], ["O", 0.9298, 0.0029, 0.712], ["O", 0.4176, 0.8082, 0.7532], ["O", 0.8205, 0.6478, 0.6175], ["Si", 0.5049, 0.6724, 0.6294], ["O", 0.0095, 0.1881, 0.7553], ["Si", 0.3407, 0.0149, 0.629], ["O", 0.9651, 0.9863, 0.6173], ["O", 0.768, 0.9402, 0.894], ["O", 0.4926, 0.0223, 0.6163], ["O", 0.6489, 0.8213, 0.6165], ["O", 0.596, 0.7205, 0.8603], ["O", 0.0812, 0.6399, 0.7401], ["Ga", 0.8541, 0.0888, 0.8697], ["O", 0.3363, 0.6897, 0.9668], ["Si", 0.1231, 0.1267, 0.8362], ["Ga", 0.4449, 0.4124, 0.8465], ["Ga", 0.7483, 0.2598, 0.8413], ["O", 0.6393, 0.9807, 0.7231], ["O", 0.6304, 0.0462, 0.7803], ["O", 0.6919, 0.1998, 0.9204], ["O", 0.0388, 0.6737, 0.6733], ["O", 0.6219, 0.4895, 0.8299], ["Si", 0.3977, 0.0738, 0.6959], ["O", 0.4888, 0.5101, 0.9648], ["O", 0.5261, 0.6043, 0.775], ["Si", 0.6664, 0.1708, 0.9539], ["Si", 0.8386, 0.836, 0.7218], ["O", 0.2768, 0.6167, 0.8671], ["O", 0.3011, 0.2033, 0.842], ["O", 0.3571, 0.038, 0.662], ["O", 0.1461, 0.2057, 0.9237], ["Ga", 0.7184, 0.2142, 0.6405], ["O", 0.2175, 0.006, 0.9224], ["O", 0.7745, 0.8136, 0.7534], ["O", 0.8449, 0.6607, 0.9583], ["O", 0.504, 0.5301, 0.6156], ["Ga", 0.3457, 0.5437, 0.8925], ["Si", 0.1949, 0.6956, 0.9518], ["Ga", 0.959, 0.6904, 0.7601], ["Si", 0.5369, 0.974, 0.7498], ["O", 0.1205, 0.7971, 0.7836], ["O", 0.242, 0.5572, 0.7823], ["O", 0.2054, 0.864, 0.6168], ["O", 0.0166, 0.1831, 0.6615], ["O", 0.0327, 0.0096, 0.9641], ["O", 0.9792, 0.3301, 0.9219], ["O", 0.5783, 0.1452, 0.694], ["Si", 0.1358, 0.2031, 0.7765], ["O", 0.6606, 0.3248, 0.6169], ["O", 0.5217, 0.0266, 0.9656], ["O", 0.8731, 0.214, 0.7095], ["O", 0.2878, 0.918, 0.71], ["O", 0.1642, 0.2762, 0.7117], ["O", 0.5129, 0.6699, 0.663], ["Si", 0.1733, 0.9607, 0.7957], ["O", 0.2935, 0.3474, 0.773], ["O", 0.1604, 0.4683, 0.6633], ["O", 0.7888, 0.6192, 0.7843], ["O", 0.5123, 0.711, 0.9112], ["Ga", 0.6485, 0.9457, 0.8118], ["O", 0.7325, 0.6748, 0.9073], ["Si", 0.7066, 0.1041, 0.6985], ["O", 0.8247, 0.3875, 0.66], ["Ga", 0.0301, 0.5212, 0.6554], ["O", 0.2563, 0.4971, 0.9268], ["O", 0.366, 0.2014, 0.7051], ["O", 0.6506, 0.8271, 0.9649], ["Ga", 0.5148, 0.1465, 0.7855], ["O", 0.1556, 0.0601, 0.7716], ["O", 0.341, 0.0253, 0.8056], ["Ga", 0.8733, 0.0534, 0.64], ["Si", 0.1601, 0.3279, 0.6509], ["O", 0.0358, 0.1256, 0.8633], ["O", 0.315, 0.1761, 0.9652], ["O", 0.1681, 0.3318, 0.6163], ["Ga", 0.4972, 0.6681, 0.9484], ["O", 0.6639, 0.3132, 0.9663], ["O", 0.0025, 0.7639, 0.9071], ["O", 0.2563, 0.9215, 0.8734], ["O", 0.7292, 0.8315, 0.8057], ["Ga", 0.2369, 0.7033, 0.7654], ["Si", 0.7036, 0.4553, 0.8057], ["Si", 0.1782, 0.863, 0.904], ["O", 0.4129, 0.425, 0.8827], ["Ga", 0.1125, 0.7567, 0.7062], ["O", 0.5534, 0.1785, 0.8385], ["Si", 0.8432, 0.3372, 0.9084], ["Si", 0.6625, 0.7663, 0.8918], ["O", 0.1347, 0.3265, 0.9683], ["Si", 0.5775, 0.5966, 0.6851], ["O", 0.3008, 0.325, 0.6633], ["O", 0.7715, 0.0973, 0.8353], ["O", 0.8183, 0.1589, 0.615], ["O", 0.3775, 0.5082, 0.822], ["O", 0.6398, 0.5075, 0.6694]]}, "structure_after_r2scan": {"lattice_angstrom": [[9.228, 5.328, 0.0], [-9.228, 5.328, 0.0], [0.0, 0.0, 47.105]], "sites_fractional": [["Si", 0.0001, 0.5005, 0.5829], ["Si", 0.1698, 0.8353, 0.5822], ["Si", 0.9927, 0.9948, 0.5831], ["Si", 0.1648, 0.3307, 0.5822], ["Si", 0.3341, 0.6661, 0.582], ["Si", 0.3301, 0.1646, 0.5808], ["Si", 0.4991, 0.5026, 0.581], ["Si", 0.6651, 0.8319, 0.5811], ["Si", 0.499, 0.0018, 0.5806], ["Si", 0.6646, 0.3318, 0.5812], ["Si", 0.8307, 0.6609, 0.5835], ["Si", 0.8313, 0.1659, 0.5799], ["C", 0.1678, 0.6673, 0.5695], ["C", 0.3332, 0.0003, 0.5671], ["C", 0.1623, 0.163, 0.5691], ["C", 0.3305, 0.4983, 0.5683], ["C", 0.4994, 0.8345, 0.5685], ["C", 0.4982, 0.3341, 0.5691], ["C", 0.6679, 0.6672, 0.5682], ["C", 0.8303, 0.9985, 0.5682], ["C", 0.6652, 0.1666, 0.5679], ["C", 0.8321, 0.4975, 0.5686], ["C", 0.9989, 0.8305, 0.5702], ["C", 0.9994, 0.3331, 0.5688], ["Si", 0.167, 0.6668, 0.5288], ["Si", 0.3331, 0.9996, 0.5278], ["Si", 0.1655, 0.1656, 0.5287], ["Si", 0.3324, 0.4995, 0.5284], ["Si", 0.4997, 0.8336, 0.5283], ["Si", 0.4997, 0.3339, 0.5285], ["Si", 0.6674, 0.6669, 0.5284], ["Si", 0.8328, 0.9993, 0.5282], ["Si", 0.6663, 0.1668, 0.5279], ["Si", 0.8332, 0.4997, 0.5286], ["Si", 0.9998, 0.8326, 0.5292], ["Si", 0.0001, 0.3336, 0.5286], ["C", 0.1667, 0.5, 0.5151], ["C", 0.3333, 0.8333, 0.5151], ["C", 0.1667, 1.0, 0.5151], ["C", 0.3333, 0.3333, 0.5151], ["C", 0.5, 0.6667, 0.5151], ["C", 0.5, 0.1667, 0.5151], ["C", 0.6667, 0.5, 0.5151], ["C", 0.8333, 0.8333, 0.5151], ["C", 0.6667, 1.0, 0.5151], ["C", 0.8333, 0.3333, 0.5151], ["C", 0.0, 0.6667, 0.5151], ["C", 0.0, 0.1667, 0.5151], ["Si", 0.1667, 0.5, 0.4749], ["Si", 0.3333, 0.8333, 0.4749], ["Si", 0.1667, 1.0, 0.4749], ["Si", 0.3333, 0.3333, 0.4749], ["Si", 0.5, 0.6667, 0.4749], ["Si", 0.5, 0.1667, 0.4749], ["Si", 0.6667, 0.5, 0.4749], ["Si", 0.8333, 0.8333, 0.4749], ["Si", 0.6667, 1.0, 0.4749], ["Si", 0.8333, 0.3333, 0.4749], ["Si", 0.0, 0.6667, 0.4749], ["Si", 0.0, 0.1667, 0.4749], ["C", 0.1667, 0.6667, 0.4615], ["C", 0.3333, 0.0, 0.4615], ["C", 0.1667, 0.1667, 0.4615], ["C", 0.3333, 0.5, 0.4615], ["C", 0.5, 0.8333, 0.4615], ["C", 0.5, 0.3333, 0.4615], ["C", 0.6667, 0.6667, 0.4615], ["C", 0.8333, 0.0, 0.4615], ["C", 0.6667, 0.1667, 0.4615], ["C", 0.8333, 0.5, 0.4615], ["C", 0.0, 0.8333, 0.4615], ["C", 0.0, 0.3333, 0.4615], ["Si", 0.1667, 0.6667, 0.4214], ["Si", 0.3333, 0.0, 0.4214], ["Si", 0.1667, 0.1667, 0.4214], ["Si", 0.3333, 0.5, 0.4214], ["Si", 0.5, 0.8333, 0.4214], ["Si", 0.5, 0.3333, 0.4214], ["Si", 0.6667, 0.6667, 0.4214], ["Si", 0.8333, 0.0, 0.4214], ["Si", 0.6667, 0.1667, 0.4214], ["Si", 0.8333, 0.5, 0.4214], ["Si", 0.0, 0.8333, 0.4214], ["Si", 0.0, 0.3333, 0.4214], ["C", 1.0, 0.5, 0.4082], ["C", 0.1667, 0.8333, 0.4082], ["C", 0.0, 0.0, 0.4082], ["C", 0.1667, 0.3333, 0.4082], ["C", 0.3333, 0.6667, 0.4082], ["C", 0.3333, 0.1667, 0.4082], ["C", 0.5, 0.5, 0.4082], ["C", 0.6667, 0.8333, 0.4082], ["C", 0.5, 1.0, 0.4082], ["C", 0.6667, 0.3333, 0.4082], ["C", 0.8333, 0.6667, 0.4082], ["C", 0.8333, 0.1667, 0.4082], ["Si", 1.0, 0.5, 0.368], ["Si", 0.1667, 0.8333, 0.368], ["Si", 0.0, 0.0, 0.368], ["Si", 0.1667, 0.3333, 0.368], ["Si", 0.3333, 0.6667, 0.368], ["Si", 0.3333, 0.1667, 0.368], ["Si", 0.5, 0.5, 0.368], ["Si", 0.6667, 0.8333, 0.368], ["Si", 0.5, 1.0, 0.368], ["Si", 0.6667, 0.3333, 0.368], ["Si", 0.8333, 0.6667, 0.368], ["Si", 0.8333, 0.1667, 0.368], ["C", 0.1667, 0.6667, 0.3546], ["C", 0.3333, 0.0, 0.3546], ["C", 0.1667, 0.1667, 0.3546], ["C", 0.3333, 0.5, 0.3546], ["C", 0.5, 0.8333, 0.3546], ["C", 0.5, 0.3333, 0.3546], ["C", 0.6667, 0.6667, 0.3546], ["C", 0.8333, 0.0, 0.3546], ["C", 0.6667, 0.1667, 0.3546], ["C", 0.8333, 0.5, 0.3546], ["C", 0.0, 0.8333, 0.3546], ["C", 0.0, 0.3333, 0.3546], ["H", 0.1667, 0.6667, 0.3319], ["H", 0.3333, 0.0, 0.3319], ["H", 0.1667, 0.1667, 0.3319], ["H", 0.3333, 0.5, 0.3319], ["H", 0.5, 0.8333, 0.3319], ["H", 0.5, 0.3333, 0.3319], ["H", 0.6667, 0.6667, 0.3319], ["H", 0.8333, 0.0, 0.3319], ["H", 0.6667, 0.1667, 0.3319], ["H", 0.8333, 0.5, 0.3319], ["H", 0.0, 0.8333, 0.3319], ["H", 0.0, 0.3333, 0.3319], ["Si", 0.0084, 0.5057, 0.9993], ["Si", 0.1699, 0.8344, 0.0017], ["Si", 0.0064, 0.0012, 0.9986], ["Si", 0.1619, 0.3319, 0.0017], ["Si", 0.3358, 0.6703, 0.003], ["Si", 0.3319, 0.1694, 0.9997], ["Si", 0.4996, 0.501, 0.9991], ["Si", 0.6679, 0.8334, 0.9989], ["Si", 0.5021, 0.0029, 0.0008], ["Si", 0.6669, 0.3321, 0.0007], ["Si", 0.8356, 0.6639, 0.9946], ["Si", 0.8322, 0.1677, 0.0012], ["C", 0.1693, 0.6685, 0.0151], ["C", 0.335, 0.0034, 0.0132], ["C", 0.1669, 0.1676, 0.014], ["C", 0.3326, 0.5003, 0.0134], ["C", 0.5032, 0.8363, 0.0138], ["C", 0.5005, 0.3349, 0.0125], ["C", 0.6711, 0.6666, 0.0115], ["C", 0.8372, 0.0006, 0.0117], ["C", 0.6666, 0.1671, 0.0152], ["C", 0.8369, 0.5019, 0.0109], ["C", 0.9988, 0.8306, 0.0116], ["C", 0.9981, 0.336, 0.0139], ["Si", 0.1667, 0.6664, 0.0543], ["Si", 0.3339, 0.001, 0.0534], ["Si", 0.1664, 0.1663, 0.0536], ["Si", 0.3333, 0.4998, 0.0536], ["Si", 0.5009, 0.8342, 0.0537], ["Si", 0.4998, 0.3335, 0.053], ["Si", 0.6686, 0.6666, 0.0523], ["Si", 0.8342, 0.9997, 0.0527], ["Si", 0.6664, 0.1666, 0.0541], ["Si", 0.8342, 0.501, 0.0524], ["Si", 0.9983, 0.8319, 0.0526], ["Si", 0.9991, 0.3341, 0.0537], ["C", 0.1667, 0.5, 0.0667], ["C", 0.3333, 0.8333, 0.0667], ["C", 0.1667, 1.0, 0.0667], ["C", 0.3333, 0.3333, 0.0667], ["C", 0.5, 0.6667, 0.0667], ["C", 0.5, 0.1667, 0.0667], ["C", 0.6667, 0.5, 0.0667], ["C", 0.8333, 0.8333, 0.0667], ["C", 0.6667, 1.0, 0.0667], ["C", 0.8333, 0.3333, 0.0667], ["C", 0.0, 0.6667, 0.0667], ["C", 0.0, 0.1667, 0.0667], ["Si", 0.1667, 0.5, 0.1069], ["Si", 0.3333, 0.8333, 0.1069], ["Si", 0.1667, 1.0, 0.1069], ["Si", 0.3333, 0.3333, 0.1069], ["Si", 0.5, 0.6667, 0.1069], ["Si", 0.5, 0.1667, 0.1069], ["Si", 0.6667, 0.5, 0.1069], ["Si", 0.8333, 0.8333, 0.1069], ["Si", 0.6667, 1.0, 0.1069], ["Si", 0.8333, 0.3333, 0.1069], ["Si", 0.0, 0.6667, 0.1069], ["Si", 0.0, 0.1667, 0.1069], ["C", 0.1667, 0.6667, 0.1203], ["C", 0.3333, 0.0, 0.1203], ["C", 0.1667, 0.1667, 0.1203], ["C", 0.3333, 0.5, 0.1203], ["C", 0.5, 0.8333, 0.1203], ["C", 0.5, 0.3333, 0.1203], ["C", 0.6667, 0.6667, 0.1203], ["C", 0.8333, 0.0, 0.1203], ["C", 0.6667, 0.1667, 0.1203], ["C", 0.8333, 0.5, 0.1203], ["C", 0.0, 0.8333, 0.1203], ["C", 0.0, 0.3333, 0.1203], ["Si", 0.1667, 0.6667, 0.1604], ["Si", 0.3333, 0.0, 0.1604], ["Si", 0.1667, 0.1667, 0.1604], ["Si", 0.3333, 0.5, 0.1604], ["Si", 0.5, 0.8333, 0.1604], ["Si", 0.5, 0.3333, 0.1604], ["Si", 0.6667, 0.6667, 0.1604], ["Si", 0.8333, 0.0, 0.1604], ["Si", 0.6667, 0.1667, 0.1604], ["Si", 0.8333, 0.5, 0.1604], ["Si", 0.0, 0.8333, 0.1604], ["Si", 0.0, 0.3333, 0.1604], ["C", 1.0, 0.5, 0.1736], ["C", 0.1667, 0.8333, 0.1736], ["C", 0.0, 0.0, 0.1736], ["C", 0.1667, 0.3333, 0.1736], ["C", 0.3333, 0.6667, 0.1736], ["C", 0.3333, 0.1667, 0.1736], ["C", 0.5, 0.5, 0.1736], ["C", 0.6667, 0.8333, 0.1736], ["C", 0.5, 1.0, 0.1736], ["C", 0.6667, 0.3333, 0.1736], ["C", 0.8333, 0.6667, 0.1736], ["C", 0.8333, 0.1667, 0.1736], ["Si", 1.0, 0.5, 0.2138], ["Si", 0.1667, 0.8333, 0.2138], ["Si", 0.0, 0.0, 0.2138], ["Si", 0.1667, 0.3333, 0.2138], ["Si", 0.3333, 0.6667, 0.2138], ["Si", 0.3333, 0.1667, 0.2138], ["Si", 0.5, 0.5, 0.2138], ["Si", 0.6667, 0.8333, 0.2138], ["Si", 0.5, 1.0, 0.2138], ["Si", 0.6667, 0.3333, 0.2138], ["Si", 0.8333, 0.6667, 0.2138], ["Si", 0.8333, 0.1667, 0.2138], ["C", 0.1667, 0.6667, 0.2272], ["C", 0.3333, 0.0, 0.2272], ["C", 0.1667, 0.1667, 0.2272], ["C", 0.3333, 0.5, 0.2272], ["C", 0.5, 0.8333, 0.2272], ["C", 0.5, 0.3333, 0.2272], ["C", 0.6667, 0.6667, 0.2272], ["C", 0.8333, 0.0, 0.2272], ["C", 0.6667, 0.1667, 0.2272], ["C", 0.8333, 0.5, 0.2272], ["C", 0.0, 0.8333, 0.2272], ["C", 0.0, 0.3333, 0.2272], ["H", 0.1667, 0.6667, 0.2499], ["H", 0.3333, 0.0, 0.2499], ["H", 0.1667, 0.1667, 0.2499], ["H", 0.3333, 0.5, 0.2499], ["H", 0.5, 0.8333, 0.2499], ["H", 0.5, 0.3333, 0.2499], ["H", 0.6667, 0.6667, 0.2499], ["H", 0.8333, 0.0, 0.2499], ["H", 0.6667, 0.1667, 0.2499], ["H", 0.8333, 0.5, 0.2499], ["H", 0.0, 0.8333, 0.2499], ["H", 0.0, 0.3333, 0.2499], ["O", 0.083, 0.9423, 0.8259], ["O", 0.002, 0.5062, 0.6166], ["Si", 0.3558, 0.48, 0.7877], ["O", 0.595, 0.3118, 0.7829], ["O", 0.7138, 0.055, 0.6647], ["Si", 0.6884, 0.69, 0.7811], ["Si", 0.9888, 0.1543, 0.7217], ["O", 0.0513, 0.5397, 0.9645], ["O", 0.9502, 0.7567, 0.7264], ["O", 0.0871, 0.1788, 0.8105], ["Si", 0.1769, 0.0892, 0.9434], ["O", 0.4401, 0.4706, 0.706], ["O", 0.8233, 0.3951, 0.8168], ["O", 0.2281, 0.7434, 0.92], ["Si", 0.3129, 0.3059, 0.6976], ["Si", 0.1234, 0.3284, 0.9345], ["Ga", 0.363, 0.0363, 0.8467], ["Ga", 0.7465, 0.4893, 0.6418], ["O", 0.8083, 0.168, 0.9669], ["O", 0.33, 0.1459, 0.6154], ["O", 0.3624, 0.6713, 0.6168], ["O", 0.1825, 0.8199, 0.9675], ["O", 0.4597, 0.8168, 0.8213], ["O", 0.8381, 0.2608, 0.8754], ["O", 0.4637, 0.0562, 0.7515], ["O", 0.8405, 0.4752, 0.9135], ["Ga", 0.4201, 0.6655, 0.843], ["O", 0.706, 0.7177, 0.7007], ["Si", 0.8525, 0.633, 0.923], ["O", 0.9237, 0.983, 0.7128], ["O", 0.4147, 0.7833, 0.7535], ["O", 0.8185, 0.6419, 0.6177], ["Si", 0.5037, 0.6684, 0.6296], ["O", 0.0039, 0.1648, 0.7564], ["Si", 0.3397, 0.011, 0.629], ["O", 0.9622, 0.9803, 0.617], ["O", 0.765, 0.9228, 0.894], ["O", 0.4928, 0.0205, 0.6165], ["O", 0.6483, 0.8186, 0.617], ["O", 0.5944, 0.699, 0.8606], ["O", 0.0812, 0.6228, 0.7402], ["Ga", 0.8557, 0.0723, 0.8703], ["O", 0.3358, 0.6845, 0.9668], ["Si", 0.1229, 0.1059, 0.8375], ["Ga", 0.4451, 0.3911, 0.8472], ["Ga", 0.7508, 0.2361, 0.8397], ["O", 0.6305, 0.9615, 0.7231], ["O", 0.6306, 0.0184, 0.7809], ["O", 0.6894, 0.1905, 0.9204], ["O", 0.0353, 0.6601, 0.674], ["O", 0.6214, 0.4602, 0.8307], ["Si", 0.3931, 0.0617, 0.6961], ["O", 0.4886, 0.5063, 0.9649], ["O", 0.5209, 0.575, 0.775], ["Si", 0.665, 0.1669, 0.9541], ["Si", 0.8333, 0.8155, 0.7222], ["O", 0.2726, 0.588, 0.8671], ["O", 0.3017, 0.1808, 0.8426], ["O", 0.3575, 0.0302, 0.6621], ["O", 0.1461, 0.1965, 0.9238], ["Ga", 0.7106, 0.2033, 0.6402], ["O", 0.2168, 0.9971, 0.9221], ["O", 0.7661, 0.7894, 0.7536], ["O", 0.8438, 0.6515, 0.9585], ["O", 0.5029, 0.5272, 0.6156], ["Ga", 0.3469, 0.5234, 0.8933], ["Si", 0.1935, 0.6887, 0.9523], ["Ga", 0.9547, 0.6672, 0.7603], ["Si", 0.5319, 0.9515, 0.7509], ["O", 0.1073, 0.7681, 0.7852], ["O", 0.2391, 0.5314, 0.7826], ["O", 0.2044, 0.8609, 0.6168], ["O", 0.0082, 0.1702, 0.6614], ["O", 0.0336, 0.0022, 0.9641], ["O", 0.9778, 0.3174, 0.9211], ["O", 0.5729, 0.1333, 0.6962], ["Si", 0.1292, 0.1764, 0.7775], ["O", 0.6584, 0.3196, 0.6167], ["O", 0.5208, 0.0228, 0.9657], ["O", 0.8657, 0.1944, 0.711], ["O", 0.2843, 0.9054, 0.71], ["O", 0.1562, 0.2587, 0.7122], ["O", 0.5112, 0.6614, 0.6632], ["Si", 0.1619, 0.9319, 0.7971], ["O", 0.2879, 0.3191, 0.7736], ["O", 0.1533, 0.4547, 0.6638], ["O", 0.7827, 0.5927, 0.7839], ["O", 0.5113, 0.6957, 0.9112], ["Ga", 0.6488, 0.919, 0.8123], ["O", 0.7318, 0.6592, 0.9073], ["Si", 0.699, 0.0886, 0.6992], ["O", 0.8184, 0.3763, 0.6598], ["Ga", 0.0238, 0.5081, 0.6553], ["O", 0.255, 0.4857, 0.927], ["O", 0.3593, 0.1874, 0.7056], ["O", 0.6505, 0.8236, 0.9648], ["Ga", 0.5137, 0.1197, 0.789], ["O", 0.1429, 0.03, 0.7729], ["O", 0.329, 0.9929, 0.8065], ["Ga", 0.8655, 0.0423, 0.6395], ["Si", 0.1523, 0.3147, 0.6509], ["O", 0.0382, 0.1102, 0.8646], ["O", 0.3152, 0.1685, 0.9651], ["O", 0.1638, 0.3246, 0.6165], ["Ga", 0.4973, 0.6646, 0.9489], ["O", 0.6626, 0.3093, 0.9662], ["O", 0.0024, 0.7531, 0.9078], ["O", 0.2578, 0.9057, 0.8738], ["O", 0.7243, 0.8001, 0.8063], ["Ga", 0.2346, 0.677, 0.7655], ["Si", 0.7005, 0.4299, 0.8053], ["Si", 0.1779, 0.8519, 0.9044], ["O", 0.4143, 0.4049, 0.8834], ["Ga", 0.1106, 0.7425, 0.7066], ["O", 0.5525, 0.1437, 0.8341], ["Si", 0.8414, 0.3243, 0.9079], ["Si", 0.661, 0.7487, 0.8919], ["O", 0.1287, 0.3164, 0.9683], ["Si", 0.5708, 0.5809, 0.6848], ["O", 0.2911, 0.3086, 0.6635], ["O", 0.774, 0.0736, 0.8354], ["O", 0.8151, 0.1531, 0.6152], ["O", 0.3764, 0.4831, 0.8222], ["O", 0.629, 0.4898, 0.6685]]}, "definitions": "The barrier for holes is the channel's valence edge less the insulator's, and that for electrons is the insulator's conduction edge less the channel's. By our own rule, the glass's valence edge passes over one filled level for every 20 anions, which in oxides usually puts it 0.2 to 0.7 eV under the highest, and with nitrogen can put it further. Its conduction edge passes over up to as many empty levels that are spread over fewer than ten atoms.", "run_times": ["r²SCAN and HSE06 on the channel's crystal (8 atoms): 8 s on 16 vCPUs (Intel Xeon).", "melt, quench and vibrations of the glass with PET-MAD, 6 runs (112 atoms): 2,393 to 4,398 s each on 4 vCPUs (AMD EPYC).", "r²SCAN relaxation of the glass in the DFT code, 6 runs (112 atoms): 117 to 2,294 s each on 16 vCPUs (AMD EPYC, Intel Xeon).", "levels of the glass in the DFT code, once with HSE06 and twice with dielectric-dependent PBE0, 6 runs (112 atoms): 257 to 358 s each on 16 vCPUs (AMD EPYC).", "melt and quench of the insulator on the channel with PET-MAD, 10 runs (292 atoms): 528 to 5,545 s each on 16 vCPUs (AMD EPYC, Intel Xeon).", "r²SCAN relaxation of the stack in the DFT code, 10 runs (388 atoms): 215 to 471 s each on 16 vCPUs (Intel Xeon)."]}